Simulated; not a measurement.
{"formula": "Lu6Ni2Sn", "space_group": "Immm", "property": "electric field gradients and quadrupole couplings", "method": {"name": "r²SCAN", "program": "our DFT code", "known_error": "In our tests on 74 crystals, 83 quadrupole couplings of various elements lay typically 10% from the measured ones, and within 25% four times in five, though small ones can be far off."}, "notes": ["The gradients are for atoms at rest. Vzz is the tensor's principal value of largest size. A coupling is the size of eQVzz/h, for the isotope's tabulated quadrupole moment Q (Stone, IAEA, INDC(NDS)-0833, 2021). A site's number counts its element's sites in the structure's order.", "Spin–orbit coupling is left out, which can move the gradients at and beside Lu and Sn. In our tests it moved some heavy elements' by next to nothing, and Bi's in Bi₂Se₃ by over half."], "caution": "Some of these results are doubtful; see the notes after them.", "values": {"sites": {"Lu1": {"Vzz_1e21_V_per_m2": -7.79, "asymmetry": 0.6, "Vzz_axis": "at 78° to its shortest bond (to Ni)", "isotope": "175Lu", "quadrupole_coupling_size_MHz": 657, "highest_NQR_line_MHz": 136}, "Lu2": {"Vzz_1e21_V_per_m2": -2.0, "asymmetry": 0.29, "Vzz_axis": "at 86° to its shortest bond (to Ni)", "isotope": "175Lu", "quadrupole_coupling_size_MHz": 169, "highest_NQR_line_MHz": 35.9}, "Lu3": {"Vzz_1e21_V_per_m2": -21.8, "asymmetry": 0.58, "Vzz_axis": "towards a neighbouring Ni", "isotope": "175Lu", "quadrupole_coupling_size_MHz": 1842, "highest_NQR_line_MHz": 381}, "Ni1": {"Vzz_1e21_V_per_m2": 7.51, "asymmetry": 0.9, "isotope": "61Ni", "quadrupole_coupling_size_MHz": 29.4, "highest_NQR_line_MHz": 16.6}, "Ni2": {"Vzz_1e21_V_per_m2": -5.15, "asymmetry": 0.97, "isotope": "61Ni", "quadrupole_coupling_size_MHz": 20.2, "highest_NQR_line_MHz": 11.5}, "Sn1": {"Vzz_1e21_V_per_m2": 4.88, "asymmetry": 0.23}, "Sn2": {"Vzz_1e21_V_per_m2": 6.36, "asymmetry": 0.15}}}, "structure": {"cell": {"a": 9.13, "b": 9.361, "c": 9.823}, "sites": [["Lu", "8l", 0, 0.2911, 0.2323], ["Lu", "8m", 0.194, 0, 0.1748], ["Lu", "8n", 0.2921, 0.3169, 0], ["Ni", "4g", 0, 0.1456, 0], ["Ni", "4i", 0, 0, 0.3754], ["Sn", "2b", 0, 0.5, 0.5], ["Sn", "2d", 0.5, 0, 0.5]], "relaxed_in": "r²SCAN", "starting_structure": "a measured one from the Crystallography Open Database"}, "ground_state": {"method": "r²SCAN", "program": "our DFT code", "energy_above_hull_meV_per_atom": 21, "magnetic_order": "none"}, "notes_on_the_results": {"notes": ["The gradient at Ni1 and Ni2 is less sure than the known error says. In our repeats of gradients over 0.3 × 10²¹ V/m² that passed our other checks, our DFT code's and VASP's sizes differed by over a quarter at 17 of 48 sites of Ni and 12 of 44 of Ir, against 4% of all others.", "At Ni1, Ni2, Sn1 and Sn2, a coarser mesh of k-points may change the gradient by up to a quarter, or by 0.04 × 10²¹ V/m² where it is small.", "Where the asymmetry is near 1, Vzz's sign and axis say little."]}, "run_times": {"this_property": ["Our DFT code, r²SCAN single point with electric field gradients, 2 runs (18 atoms): 50 s (6×6×6 k-mesh) and 1.9 min (500 k-points) on 16 vCPUs (Intel Xeon)."]}}